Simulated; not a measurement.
{"formula": "Na2LaYF8", "space_group": "I-4m2", "property": "Bader charges", "method": {"name": "r²SCAN, with Bader's analysis of the density", "program": "our DFT code", "known_error": "In our tests on over 100 crystals, our DFT code's and VASP's mean charges of an element differed by 0.01 e in the median, and by about 0.3 e at most, in perchlorates, where our DFT code's match a calculation with all the electrons."}, "notes": ["A Bader charge is not an oxidation state: in a salt it's usually smaller, and in an alloy it also counts how the atoms share the space.", "Our own script averages the atoms' charges, and gives any maximum of the density on a bond between two like atoms of a non-metal or metalloid to those atoms.", "The remaining notes are on the crystal's structure and ground state.", "The gap of a halide in r²SCAN is typically 25 to 35% too narrow, by our tests."], "structure": {"cell": {"a": 5.52, "c": 11.04}, "sites": [["Na", "2a", 0, 0, 0], ["Na", "2c", 0, 0.5, 0.25], ["La", "2b", 0, 0, 0.5], ["Y", "2d", 0, 0.5, 0.75], ["F", "16j", 0.2368, 0.2601, 0.6294]], "relaxed_in": "r²SCAN", "starting_structure": "a calculated one from the Alexandria database"}, "values": {"mean_charges_e": {"Na": 0.91, "La": 2.36, "Y": 2.41, "F": -0.83}, "mean_basin_volumes_Å3": {"Na": 8.3, "La": 17.7, "Y": 12.0, "F": 15.2}}, "ground_state": {"method": "r²SCAN", "program": "our DFT code", "energy_above_hull_meV_per_atom": 26, "magnetic_order": "none"}, "run_times": {"this_property": ["Our DFT code, r²SCAN single point with Bader charges (12 atoms, 245 k-points): 26 s on 4 vCPUs (Intel Xeon)."]}}